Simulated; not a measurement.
{"material": "amorphous Ge₃₉As₂₄Se₃₇", "family": "selector and phase-change alloys", "design": {"base": "As", "second": "Ge", "second_percent": 39, "third": "Se", "third_percent": 37, "fourth": null, "fourth_percent": 0}, "nominal_atomic_percent": {"As": 24.0, "Ge": 39.0, "Se": 37.0}, "method": "One cell of this glass, which learned potentials quenched from the melt and DFT then relaxed. One cell's values scatter about the glass's. The melts were cooled under a load, which was chosen to bring six trial glasses near their measured densities. So fast a quench leaves more disorder than a real glass has, and the composition may really crystallise or unmix. VASP then calculated the cells in r²SCAN+rVV10 at one k-point, without spin. A cell counts as relaxed if no force is over 0.15 eV/Å. A learned potential proposes how the ions follow a strain or a field, and directions in which it slides are pinned. That can leave one cell's modulus a fifth too high. The moduli are Voigt's averages, an upper bound. Neighbours are counted within 0.4 Å of the sum of their covalent radii but not across four-membered rings, and their means are over the atoms. The mean bond length averages each kind of bond's median. The formation energy is from the elements' crystals and molecules, whose runs had their own cutoff and k-meshes, with no correction. The electrons' responses are plain r²SCAN's. The spectrum is of independent electrons on a finer mesh, with the empty bands raised by HSE06's shift. Tauc's line is fitted where α is 100,000 to 400,000 per cm. The index is at 1550 nm, from that spectrum alone. The index leaves out the defects' absorption, below the Tauc gap or under 0.25 eV in r²SCAN. A nearly gapless cell's index can be a fifth from the others'.", "check_against_measurements": {"summary": "Against measurements on chalcogenide films and glasses, this method's mean error, and its root-mean-square error in a change, were: density 3% low and 4% (32 cases, and 1 with no value); Young's modulus 14% low and 20% (32 cases); index 7% high and 11% (18 cases); dielectric constant κ 4% high and 24% (8 cases, and 2 with no value); Tauc gap 22% low and 29% (27 cases). Over amorphous materials of all sorts, they were 1% high and 2% for 50 bond lengths, and 1% high and 13% for 53 coordination numbers. Between like materials the Tauc gap did no better than predicting no change. There were too few cases to judge dielectric constant κ. No formation energy or thermal conductivity was compared.", "properties": {"density": {"bar": "met", "least_change_taken_as_resolved": "10%"}, "Young's modulus": {"bar": "missed, with an error in a change of 20%, against a bar of 13% and 44% for predicting no change", "least_change_taken_as_resolved": "22%"}, "refractive index": {"bar": "missed, with an error in a change of 11%, against a bar of 3.5% and 22% for predicting no change", "least_change_taken_as_resolved": "13%"}, "mean bond length": {"bar": "missed, with an error in a change of 2.7% among films, against a bar of 2% and 22% for predicting no change", "least_change_taken_as_resolved": "4%"}, "mean coordination number": {"bar": "missed, with an error in a change of 13% (15% among films), against a bar of 10% and 69% for predicting no change", "least_change_taken_as_resolved": "17%"}}, "failed": {"Tauc gap, between like materials": "an error in a change of 29%, against a bar of 9% and 24% for predicting no change"}}, "atoms_in_the_cell": {"As": 24, "Ge": 39, "Se": 37}, "density_g_per_cm3": 4.783, "youngs_modulus_gpa": 35.182, "mean_coordination": 3.02, "mean_bond_length_angstrom": 2.456, "formation_energy_ev_per_atom": -0.069, "static_dielectric_constant": 15.958, "refractive_index": 3.646, "tauc_gap_ev": 0.937, "bulk_modulus_gpa": 25.858, "shear_modulus_gpa": 13.816, "electronic_dielectric_constant": 10.903, "hse06_gap_between_levels_at_gamma_ev": 0.825, "failures": [], "structure_from_the_learned_potential": {"cubic_cell_side_angstrom": 13.792, "positions_angstrom": {"As": [[10.97, 10.385, 3.768], [4.879, 8.704, 9.797], [3.606, 0.1, 9.332], [5.057, 11.845, 1.802], [11.313, 10.753, 9.511], [3.657, 5.15, 4.119], [4.51, 11.78, 4.199], [2.591, 9.621, 9.917], [11.609, 12.926, 8.53], [12.458, 11.247, 13.631], [13.087, 1.511, 13.693], [3.339, 10.72, 0.38], [8.002, 13.411, 13.458], [5.123, 2.028, 0.867], [6.258, 8.474, 3.768], [4.14, 7.23, 11.696], [9.505, 13.724, 1.614], [5.917, 5.832, 6.754], [8.289, 8.807, 5.155], [12.574, 13.617, 3.14], [2.748, 1.826, 3.311], [9.841, 0.086, 11.852], [4.495, 12.085, 12.522], [11.878, 12.299, 5.184]], "Ge": [[10.365, 3.129, 6.342], [4.712, 8.885, 13.427], [11.916, 3.002, 12.119], [4.291, 7.358, 7.769], [2.871, 11.926, 10.688], [8.043, 7.049, 6.855], [12.151, 6.55, 12.563], [3.231, 1.932, 7.205], [12.726, 11.295, 2.326], [7.394, 2.006, 13.47], [7.525, 6.732, 2.554], [2.714, 1.454, 11.243], [9.826, 13.618, 5.56], [0.626, 5.174, 1.93], [10.836, 5.71, 2.455], [0.078, 4.078, 5.152], [11.388, 13.488, 13.756], [4.138, 4.238, 1.78], [9.074, 11.447, 2.559], [5.745, 5.95, 0.953], [9.452, 0.032, 7.99], [0.328, 0.868, 11.498], [9.094, 10.065, 8.655], [3.539, 0.389, 13.404], [1.213, 13.784, 3.172], [13.508, 6.417, 6.16], [9.602, 5.482, 5.74], [7.218, 12.893, 8.903], [9.927, 11.503, 11.437], [0.272, 7.344, 9.582], [9.649, 3.939, 12.49], [2.416, 3.277, 5.226], [6.882, 10.184, 2.027], [3.925, 3.838, 8.7], [2.055, 11.777, 4.281], [7.77, 10.698, 6.545], [13.772, 3.585, 8.568], [1.876, 9.934, 7.556], [4.592, 0.513, 4.249]], "Se": [[9.65, 1.907, 4.435], [10.236, 10.265, 13.51], [12.724, 2.356, 6.535], [13.511, 4.77, 11.853], [12.671, 8.462, 11.382], [6.155, 4.744, 8.865], [2.561, 5.698, 7.951], [5.766, 11.561, 7.522], [8.833, 7.733, 8.989], [4.135, 7.595, 1.54], [9.299, 2.396, 8.334], [12.39, 1.861, 10.011], [5.83, 0.603, 10.136], [6.365, 1.235, 2.748], [11.35, 6.817, 4.796], [9.528, 7.695, 1.794], [1.649, 12.132, 6.643], [3.431, 8.842, 6.107], [5.432, 1.469, 6.252], [9.821, 6.263, 12.179], [7.928, 12.406, 4.684], [7.677, 10.999, 10.481], [8.998, 3.335, 0.909], [13.131, 3.439, 2.919], [7.075, 9.241, 13.64], [12.854, 6.91, 1.172], [0.836, 10.041, 3.193], [2.197, 4.402, 0.339], [8.112, 4.838, 3.952], [12.368, 5.632, 8.343], [6.068, 5.929, 12.353], [0.492, 12.344, 10.892], [1.564, 13.286, 0.805], [1.694, 6.465, 3.616], [13.494, 9.047, 7.757], [3.421, 3.675, 11.06], [7.77, 3.02, 11.328]]}}, "structure_relaxed_by_dft": {"cubic_cell_side_angstrom": 13.789, "positions_angstrom": {"As": [[10.907, 10.343, 3.756], [4.918, 8.73, 9.747], [3.636, 0.041, 9.234], [5.067, 11.886, 1.815], [11.299, 10.825, 9.54], [3.776, 5.081, 4.069], [4.498, 11.671, 4.216], [2.608, 9.605, 9.897], [11.585, 12.994, 8.59], [12.452, 11.225, 13.613], [13.165, 1.433, 13.562], [3.328, 10.801, 0.391], [7.967, 13.493, 13.522], [5.196, 1.896, 1.233], [6.274, 8.504, 3.761], [4.116, 7.325, 11.682], [9.576, 13.734, 1.621], [5.913, 5.774, 6.7], [8.305, 8.759, 5.173], [12.532, 13.554, 3.17], [2.816, 1.68, 3.255], [9.765, 0.097, 11.847], [4.363, 12.28, 12.558], [11.844, 12.219, 5.189]], "Ge": [[10.404, 3.149, 6.341], [4.75, 8.99, 13.404], [11.94, 3.058, 12.133], [4.316, 7.33, 7.755], [2.858, 11.949, 10.667], [8.055, 6.994, 6.869], [12.181, 6.637, 12.576], [2.957, 1.847, 7.173], [12.711, 11.24, 2.321], [7.362, 2.094, 13.688], [7.566, 6.774, 2.53], [2.626, 1.37, 11.124], [9.819, 13.611, 5.605], [0.713, 5.204, 1.899], [10.916, 5.76, 2.369], [0.161, 4.061, 5.082], [11.397, 13.483, 13.681], [4.286, 4.194, 1.742], [9.07, 11.463, 2.532], [5.773, 5.991, 0.919], [9.407, 0.09, 8.039], [0.24, 0.859, 11.248], [9.095, 10.064, 8.66], [3.231, 0.558, 13.454], [1.186, 13.708, 3.104], [13.591, 6.382, 6.127], [9.65, 5.469, 5.708], [7.181, 12.93, 8.922], [9.855, 11.5, 11.445], [0.241, 7.331, 9.56], [9.683, 3.974, 12.58], [2.496, 3.221, 5.136], [6.902, 10.223, 1.993], [3.793, 3.762, 8.623], [2.039, 11.717, 4.247], [7.778, 10.661, 6.543], [13.762, 3.576, 8.597], [1.903, 9.903, 7.535], [4.639, 0.409, 4.364]], "Se": [[9.846, 1.874, 4.408], [10.218, 10.236, 13.506], [12.758, 2.357, 6.522], [13.543, 4.827, 11.904], [12.605, 8.521, 11.296], [6.057, 4.602, 8.782], [2.523, 5.732, 7.954], [5.781, 11.559, 7.515], [8.831, 7.7, 9.002], [4.184, 7.675, 1.51], [9.134, 2.492, 8.23], [12.177, 1.992, 9.95], [5.839, 0.631, 10.174], [6.574, 1.241, 3.147], [11.424, 6.785, 4.75], [9.592, 7.807, 1.921], [1.61, 12.092, 6.616], [3.465, 8.814, 6.088], [5.274, 1.323, 6.445], [9.841, 6.318, 12.338], [7.909, 12.407, 4.722], [7.623, 10.996, 10.47], [9.117, 3.347, 1.017], [13.108, 3.511, 2.84], [7.125, 9.29, 13.6], [12.924, 7.019, 1.164], [0.818, 9.954, 3.188], [2.3, 4.344, 0.355], [8.135, 4.85, 3.909], [12.348, 5.62, 8.284], [6.025, 5.964, 12.305], [0.437, 12.302, 10.753], [1.3, 13.087, 0.763], [1.819, 6.433, 3.615], [13.5, 9.02, 7.724], [3.419, 3.589, 10.996], [7.756, 3.087, 11.508]]}}, "run_times": ["melt and quench on a learned NEP in LAMMPS, and an anneal on PET-MAD-S 1.6, 6 runs (100 atoms): 1,616 to 1,730 s each on 4 vCPUs (AMD EPYC).", "r²SCAN+rVV10 relaxation in VASP, 6 runs (100 atoms): 776 to 1,259 s each on 16 vCPUs (AMD EPYC, Intel Xeon).", "r²SCAN response to a field in VASP, 4 runs (100 atoms): 1,705 to 5,195 s each on 16 vCPUs (AMD EPYC, Intel Xeon).", "r²SCAN+rVV10 force constants in VASP, 4 runs (100 atoms): 353 to 937 s each on 16 vCPUs (AMD EPYC, Intel Xeon).", "r²SCAN+rVV10 elastic constants in VASP, 5 runs (100 atoms): 860 to 1,208 s each on 16 vCPUs (AMD EPYC, Intel Xeon).", "HSE06 levels in VASP, 4 runs (100 atoms): 171 to 210 s each on 16 vCPUs (AMD EPYC).", "r²SCAN optical spectrum in VASP, 4 runs (100 atoms): 552 to 599 s each on 16 vCPUs (AMD EPYC).", "r²SCAN+rVV10 elastic constants in VASP, with no result: 1,540 s on 16 vCPUs (AMD EPYC)."]}